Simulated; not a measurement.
{"formula": "HgZnS2", "space_group": "Cm", "property": "point defect", "of": {"defect": "Zn vacancy", "site": ["Zn", "2a", 0.7483, 0, 0.2392]}, "method": {"name": "HSE06 supercell at one k-point, with the atoms held where r²SCAN left them after a search in PBEsol, and corrected for its size", "program": "VASP 6.6.1, with our DFT code for the band gap and the permittivities, and pydefect 0.10.1 for the correction"}, "notes": ["VASP then ran HSE06 on six of the defect's structures and on the perfect cell, with the atoms held. Those are the states that were stable in r²SCAN or might become so, and the hybrid hasn't tested any other charge. The valence-band top is the perfect cell's highest level, moved by r²SCAN's step from its k-point to the true top, and the gap of 1.5 eV is HSE06's by our DFT code. These values leave out spin–orbit coupling, which hardly changes the ground state's gap.", "Only the nearest neighbours are listed, so longer bonds may be left out."], "caution": "Some of these results are doubtful; see the notes after them.", "structure": {"cell": {"a": 13.21, "b": 3.96, "c": 6.98, "beta": 99.4}, "sites": [["Hg", "2a", 0, 0, 0], ["Hg", "2a", 0.2428, 0, 0.7271], ["Zn", "2a", 0.4916, 0, 0.4785], ["Zn", "2a", 0.7483, 0, 0.2392], ["S", "2a", 0.1968, 0, 0.0686], ["S", "2a", 0.4386, 0, 0.7799], ["S", "2a", 0.6703, 0, 0.5165], ["S", "2a", 0.9279, 0, 0.317]], "relaxed_in": "r²SCAN", "starting_structure": "a calculated one from the Alexandria database"}, "values": {"host_band_gap_eV": 1.52, "stable_charges": [4, 2, 0, -2], "further_charges_may_be_stable": true, "transition_levels": [{"charges": "+4/+2", "above_valence_band_eV": 0.18, "below_conduction_band_eV": 1.34}, {"charges": "+2/0", "above_valence_band_eV": 0.56, "below_conduction_band_eV": 0.96}, {"charges": "0/-2", "above_valence_band_eV": 0.73, "below_conduction_band_eV": 0.79}]}, "ground_state": {"method": "r²SCAN", "program": "our DFT code", "energy_above_hull_meV_per_atom": 29, "magnetic_order": "none"}, "notes_on_the_results": {"notes": ["Charges from +4 to −2 were calculated, in a supercell of 48 atoms whose images lie 10.6 Å apart. There, at one mean-value k-point, away from Γ, VASP relaxed 39 defect structures with PBEsol, and then, with r²SCAN, the best at each charge that the defect held. A relaxation stops, often at its first step in the second functional, once it is predicted to gain under 4 meV more in the first or 8 meV in the second, and that gain is counted. One that runs out of steps may have up to 50 meV left. The size correction (after Kumagai and Oba) uses a static permittivity of 12.5 to 16.0 by axis. Of two sites it is on the one that is lowest at a charge of −2, by 0.00 eV in PBEsol. Its other charges were started only there, and on another site its levels may differ.", "As the Fermi level rises through the gap, the defect's charge goes from +4 to +2, then 0, then −2. (+4/+2) lies 0.18 eV above the valence-band top and 1.34 eV below the conduction-band bottom. It takes more than one electron at once, and there the charge +3 lies at most 0.18 eV higher (which is what a free hole adds to the charge of +2), so the size of any negative U isn't known. (+2/0) lies 0.56 eV above the valence-band top and 0.96 eV below the conduction-band bottom. It takes more than one electron at once (negative U), and there the charge +1 lies 0.50 eV higher. (0/−2) lies 0.73 eV above the valence-band top and 0.79 eV below the conduction-band bottom. It takes more than one electron at once (negative U), and there the charge −1 lies 0.32 eV higher.", "Counting from the valence-band top, the study from r²SCAN's energies, in the same gap, has (+4/+2) at 0.08 eV; (+2/0) at 0.45 eV; (0/−2) at 0.62 eV.", "At a charge of −2, its 4 nearest S (at first 2.35 Å away) move about 0.1 Å inwards. At a charge of 0, its 4 nearest S (at first 2.35 Å away) move by up to 0.6 Å inwards, and two S have formed a bond of 2.10 Å. At a charge of +2, one S atom nearby moves 2.2 Å, into the empty site, and then has 2 S at 2.07 to 2.10 Å. At a charge of +4, one S atom nearby moves 1.9 Å towards the site, and then has 2 S at 1.97 to 2.11 Å, while one other S atom moves 1.9 Å towards the site, and 4 atoms have between them formed 3 S–S bonds of 1.97 to 2.12 Å.", "At a charge of 0 or above, the vacancy's holes can bond the anions around it in many ways. So further starting structures brought those anions together, or moved one towards the empty site. The most promising new structures, if any, were also relaxed in r²SCAN, and count where it finds them clearly lower. A still lower one isn't ruled out. That near the valence-band top, and at so high a charge, (+4/+2) may not lie in the gap at all, given the error of the correction for the cell's size.", "The remaining notes are on the crystal's structure and ground state.", "Without spin–orbit coupling, a narrow gap in r²SCAN of a compound of Sb, Te, Hg or Tl can be too wide as well as too narrow."], "on_the_method": {"known_error": "This sort of defect wasn't checked systematically, but donors' levels deeper than 0.1 eV were 0.3 eV from measured ones on average, and anion vacancies' 0.5 eV."}}, "run_times": {"this_property": ["Our DFT code, r²SCAN single point (8 atoms, 60 k-points): 12 s on 4 vCPUs (Intel Xeon).", "Our DFT code, HSE06 single point (8 atoms, 80 k-points): 56 s on 16 vCPUs (Intel Xeon).", "Our DFT code, r²SCAN single point with band energies (8 atoms, 135 k-points, bands at 4 k-points): 21 s on 4 vCPUs (Intel Xeon).", "Our DFT code, r²SCAN DFPT Γ-point phonons, permittivity and Born charges with their ground state (8 atoms, 128 k-points, further k-points of its own for the field's response): 67 s on 16 vCPUs (AMD EPYC).", "pydefect, finite-size charge corrections, 46 runs: 1 to 3 s each on 4 vCPUs, summing to 1.8 min.", "Its runs, timed or not, include those on the perfect crystal, and the semilocal search for the defect's structures."]}}